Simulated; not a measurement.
{"formula": "La2CoZnC", "space_group": "P4/mmm", "property": "magnetocrystalline anisotropy and orbital moments", "method": {"name": "r²SCAN with spin–orbit coupling, in the projected form, by second variation, summed by tetrahedra", "program": "dft", "known_error": "On 20 ferromagnetic metals in our tests, given their measured structures and orders, it had the measured easy direction for 16 and the anisotropy constant within a factor of two for 10, but another order can reverse its sign. r²SCAN has no unique form for spins that can tilt. On 60 random magnets with small cells, in the DFT code but with smearing, older PAW data and coarser k-meshes, the spin–orbit part in its multicollinear form, which we trust less, differed from the projected form's by a median of 21%, and had the other sign for 6. In the projected form, second variation came within 10% of self-consistent runs for 56 of the 58 of those that had both."}, "notes": ["The anisotropy is for 0 K, and includes the dipolar energy. We haven't tested the orbital moments against measurements.", "The remaining notes are on the crystal's structure and ground state.", "r²SCAN puts the magnetic metals Cr, Fe and Co too low in energy beside many of their compounds, so one that has been made can seem unstable, most of all where that element is among its competing phases.", "r²SCAN can give a metal moments that are too large, or that the real one lacks, and can choose the wrong order."], "values": {"anisotropy_constant_MJ_per_m3": 0.39, "anisotropy_energy_meV_per_magnetic_atom": 0.26, "easy_axis": "c", "hard_axis": "b", "direction_is_clear_of_the_k_point_error": true, "orbital_moments_μB": {"spins along c": {"Co": 0.082}, "spins along a": {"Co": 0.051}}}, "structure": {"cell": {"a": 5.39, "c": 3.647}, "sites": [["La", "2e", 0, 0.5, 0.5], ["Co", "1a", 0, 0, 0], ["Zn", "1c", 0.5, 0.5, 0], ["C", "1b", 0, 0, 0.5]], "relaxed_in": "r²SCAN", "starting_structure": "a calculated one from the Alexandria database"}, "ground_state": {"method": "r²SCAN", "program": "dft", "energy_above_hull_meV_per_atom": 19, "magnetic_order": "antiferromagnetic"}, "notes_on_the_results": {"notes": ["In the calculated order, spins are opposed in all of the Co–Co pairs at 3.65 Å. The real crystal's pattern can be another.", "Spin–orbit coupling is added to the collinear state by second variation. In r²SCAN the spin moments within atomic spheres are Co ±1.29 μB.", "The easiest direction is c. Spins along a cost 0.256 meV per magnetic atom more, and along b, the hardest, 0.274. The barrier between the first two is K = 0.387 MJ/m³, to within about 0.009 from the k-points and how they are summed. The order has less symmetry than the crystal, and this is for the domain whose spins are reversed by the shortest step along b and kept by that along a.", "In meV per magnetic atom, the energy along a less that along c is made of +0.272 from spin–orbit coupling in second variation with smearing, −0.009 from removing the smearing and −0.007 from the dipolar fields between the atoms (without a sample's shape). Half the change in each element's spin–orbit energy is La +0.054, Co +0.241, Zn −0.027, C −0.003. That splits what two elements cause together equally between them, and would add up to the first part if second order were exact.", "Orbital moments are means over a site's atoms, projected on orthogonalised (Löwdin) atomic orbitals, in second variation, and positive where parallel to the atom's spin.", "The dipolar part is summed over the spin density of the run without spin–orbit coupling. It leaves out each atom's field on itself, taking an atom to be all the points that lie nearest to it. With touching spheres as the atoms, it would be −0.010 meV per magnetic atom, in place of −0.007.", "In its projected form, r²SCAN sees the spin density only along the direction that is being tested, so a tilt of the spins away from that direction has no exchange field.", "The finest k-mesh has 840 points. The directions' energies are summed on it by tetrahedra, which have no smearing but converge more slowly with the k-mesh. The density, the spin and orbital moments and the elements' shares have a Gaussian smearing of 0.1 eV. The PAW data and the cutoff, of 561 eV, are the defaults of the DFT code."]}, "run_times": {"this_property": ["r²SCAN single point (20 atoms, 105 k-points, spin-polarised): 33 s on 8 vCPUs (Intel Xeon).", "NumPy and SciPy, dipolar sum over the spin density: 8 s on 8 vCPUs (Intel Xeon).", "r²SCAN single point with force-theorem magnetic anisotropy, continued from the converged state (20 atoms, 105 k-points, 840-point k-mesh for the non-self-consistent bands, spin-polarised): 8.6 min on 8 vCPUs (Intel Xeon).", "Together these used 75 vCPU-minutes."]}}